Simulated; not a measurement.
{"material": "Hf0.5Zr0.5O2, as a (111) film at +1% biaxial strain", "wanted": "its permittivity, stiffness and piezoelectric constants", "series": ["Hf0.5Zr0.5O2, in a cell of 32 formula units, as a film at +1% strain: the film's plane changes", "Hf0.5Zr0.5O2, in a cell of 32 formula units, as a (111) film: the strain changes", "Fluorite oxides, in a cell of 32 formula units, as a (111) film at +1% strain: the host changes"], "method": "Plane-wave PAW DFT in our DFT code, at 0 K, in a neutral periodic cell of 32 formula units, Hf16Zr16O64, with a smooth cutoff centred at 570 eV (510 in HSE06). Structures were searched with the learned potential PET-MAD, and relaxed on the forces of r²SCAN+rVV10. The cations are in one fixed quasi-random arrangement. The film is a bulk cell with no surfaces, whose plane is held at this strain from the same composition's stress-free polar phase (positive is tensile). It can stretch and shear out of that plane. The other phases are clamped to that plane, each in the lowest of the orientations that fit it best. One that wasn't found may last in an orientation that fits less well. Values in r²SCAN, PBEsol and LDA are each relaxed again in that functional, on its own lattice. Gaps are between the last filled and the first empty level on four k-points that include Γ, after a search for lower electronic states, and HSE06's are on the r²SCAN+rVV10 structures. Optical permittivities and Born charges are by perturbation theory, on k-points that our DFT code refines. The ions' harmonic response, the stiffness and the Berry phases are by finite differences on the k-point (¼, ¼, ¼).", "definitions": "Permittivities are relative and at fixed strain, stiffnesses are at fixed field, and piezoelectric constants are the proper ones. All are those of one domain, with no part from moving walls, hopping defects or a change of phase. Axes 1, 2 and 3 are x, y and z, which lie along or near each cell's a, b and c. In the polar phase a is the long axis, and c points along the polarisation as counted from the fluorite structure. The tetragonal phase has a cell like the fluorite's, and its fourfold axis is that of its largest shift, which is usually a. d33f is along the normal of the film, with the plane across it clamped. A mean is a third of the trace. Stiffnesses are the slopes of the stress in the strained state, and C13 is that of σ3. The effective polar frequency is that at which one vibration with all the Born charges' strength would give the ions' part of the permittivity. The shifts are means along axis 3, for a field or a strain along it, and linearity is tested only there. Coordinations are Hoppe's effective ones.", "known_errors": ["Mean errors of r²SCAN+rVV10 against measurements at room temperature, with marks that were set beforehand: monoclinic and polar fluorites' static permittivity, 17% on 4 values (mark 25%); bulk yttria-stabilised zirconia's static permittivity, 21% on 4 values (mark 20%) and 44% on 1 change with doping, which misses; doped tetragonal and cubic films' static permittivity, 41% on 6 values (mark 25%), which misses; yttria-stabilised zirconia's optical permittivity, 9% on 1 value (mark 10%).", "For HfO2 and its alloys alone, the sizes were off by these amounts: static permittivity −31 to +145% (8 values).", "For ZrO2 and its alloys alone, the sizes were off by these amounts: static permittivity −11 to +27% (6 values); optical permittivity +9% (1 value).", "Laboratories differ by up to about half on these permittivities. Stiffnesses, piezoelectric constants, strained films and uncompensated vacancies weren't checked against measurements.", "Against denser k-meshes, in one or two doped cells, the semilocal permittivities, stiffnesses and e33 moved by 0.2% at most, and the shears' e by under 2%, but the one k-point splits tetragonal HfO2's two equal principal values by up to 6%.", "In 16 polar cells VASP, along our DFT code's patterns of shifts, differed on average by 2.9% in the ions' part of ε33, 3.7% in e33 and 0.6% in C33.", "In 3 doped hafnias, the standard deviation between two or three quasi-random arrangements was 0 to 2% in the monoclinic phase's mean static permittivity, 1 to 5% in the polar one's, 18 to 39% in the tetragonal one's and 7 to 43% in e33.", "In 5 doped zirconias, the standard deviation between two or three quasi-random arrangements was 0 to 1% in the monoclinic phase's mean static permittivity, 1 to 10% in the polar one's, 2 to 7% in the tetragonal one's and 3 to 32% in e33."], "doubts": ["Some of these results are doubtful; see the notes after them."], "phases": {"polar orthorhombic (Pca2₁)": {"mean_static_permittivity": {"r²SCAN+rVV10": 23.9, "r²SCAN": 24.8, "PBEsol": 25.3, "LDA": 23.7}, "static_permittivity_normal_to_the_film": {"r²SCAN+rVV10": 23.2, "r²SCAN": 24.0, "PBEsol": 24.6, "LDA": 23.1}, "static_permittivity_11_22_33": {"r²SCAN+rVV10": [20.6, 26.0, 25.0], "r²SCAN": [21.1, 27.2, 26.0], "PBEsol": [21.9, 28.1, 25.9], "LDA": [20.7, 26.2, 24.0]}, "mean_optical_permittivity": {"r²SCAN+rVV10": 4.9, "r²SCAN": 4.87, "PBEsol": 5.33, "LDA": 5.33}, "e33_C_per_m2": {"r²SCAN+rVV10": -1.44, "r²SCAN": -1.34, "PBEsol": -1.37, "LDA": -1.49}, "e31_C_per_m2": {"r²SCAN+rVV10": -1.94, "r²SCAN": -2.29, "PBEsol": -1.86, "LDA": -1.45}, "e32_C_per_m2": {"r²SCAN+rVV10": -1.7, "r²SCAN": -1.74, "PBEsol": -1.63, "LDA": -1.53}, "e15_C_per_m2": {"r²SCAN+rVV10": -0.31, "r²SCAN": -0.38, "PBEsol": -0.31, "LDA": -0.22}, "e24_C_per_m2": {"r²SCAN+rVV10": 0.68, "r²SCAN": 0.68, "PBEsol": 0.73, "LDA": 0.75}, "d33f_pm_per_V": {"r²SCAN+rVV10": -1.79, "r²SCAN": -2.01, "PBEsol": -1.64, "LDA": -1.33}, "C11_C22_C33_GPa": {"r²SCAN+rVV10": [363, 396, 387], "r²SCAN": [334, 394, 389], "PBEsol": [351, 380, 373], "LDA": [393, 400, 386]}, "C23_C13_C12_GPa": {"r²SCAN+rVV10": [125, 102, 135], "r²SCAN": [123, 91, 123], "PBEsol": [123, 103, 133], "LDA": [131, 121, 154]}, "C44_C55_C66_GPa": {"r²SCAN+rVV10": [90, 87, 127], "r²SCAN": [89, 80, 121], "PBEsol": [84, 81, 121], "LDA": [89, 91, 131]}, "gap_eV": {"r²SCAN+rVV10": 4.55, "r²SCAN": 4.55, "PBEsol": 4.01, "LDA": 4.02, "HSE06": 5.68}, "lattice_constants_A": {"r²SCAN+rVV10": [5.274, 5.061, 5.08], "r²SCAN": [5.29, 5.072, 5.094], "PBEsol": [5.266, 5.055, 5.072], "LDA": [5.22, 5.018, 5.03]}, "what_explains_them_in_r²SCAN+rVV10": {"angles_deg": [90.7, 90.7, 90.6], "volume_per_cation_site_A3": 33.89, "density_g_per_cm3": 8.176, "by_element": {"Hf": {"coordination": 6.8, "bond_A": 2.139, "bader_charge_e": 2.73, "mean_born_charge_e": 5.25, "shift_against_O_pm_per_MV_per_cm": 0.78, "shift_against_O_pm_per_percent_of_strain": -1.03}, "Zr": {"coordination": 6.7, "bond_A": 2.151, "bader_charge_e": 2.69, "mean_born_charge_e": 5.33, "shift_against_O_pm_per_MV_per_cm": 0.85, "shift_against_O_pm_per_percent_of_strain": -1.11}, "O": {"coordination": 3.4, "bond_A": 2.144, "bader_charge_e": -1.36, "mean_born_charge_e": -2.64}}, "mean_stress_in_the_plane_GPa": 3.7, "anions'_mean_polar_shift_A": 0.279, "effective_polar_frequency_per_cm": 300, "ions'_part_of_the_permittivity_33": {"linear": 20.1, "between fields of ±1 MV/cm": 20.1}, "with_the_ions_clamped": {"e33_C_per_m2": 0.64, "C33_GPa": 429}, "ions'_part_of_e33_C_per_m2": {"linear": -2.08, "between strains of ±0.5%": -2.08}}}, "tetragonal (P4₂/nmc)": {"orientation": "It has its fourfold axis at about 55° to the film's normal.", "mean_static_permittivity": {"r²SCAN+rVV10": 73.8, "r²SCAN": 125.5, "PBEsol": 76.3, "LDA": 51.6}, "static_permittivity_normal_to_the_film": {"r²SCAN+rVV10": 45.0, "r²SCAN": 49.9, "PBEsol": 47.2, "LDA": 39.2}, "static_permittivity's_principal_values": {"r²SCAN+rVV10": [17.4, 62.9, 141.1], "r²SCAN": [17.3, 70.3, 289.0], "PBEsol": [18.5, 66.2, 144.1], "LDA": [18.7, 54.3, 81.8]}, "mean_optical_permittivity": {"r²SCAN+rVV10": 4.92, "r²SCAN": 4.89, "PBEsol": 5.36, "LDA": 5.38}, "gap_eV": {"r²SCAN+rVV10": 4.82, "r²SCAN": 4.82, "PBEsol": 4.23, "LDA": 4.2, "HSE06": 5.93}, "lattice_constants_A": {"r²SCAN+rVV10": [5.212, 5.077, 5.078], "r²SCAN": [5.233, 5.088, 5.089], "PBEsol": [5.198, 5.07, 5.071], "LDA": [5.139, 5.032, 5.034]}, "share_of_Hf_and_Zr_with_eight_bonds_of_those_that_vacancies_allow": {"r²SCAN+rVV10": 1.0, "r²SCAN": 1.0, "PBEsol": 1.0, "LDA": 1.0}, "what_explains_them_in_r²SCAN+rVV10": {"angles_deg": [90.6, 91.4, 91.2], "volume_per_cation_site_A3": 33.57, "density_g_per_cm3": 8.252, "by_element": {"Hf": {"coordination": 6.5, "bond_A": 2.138, "bader_charge_e": 2.74, "mean_born_charge_e": 5.3, "shift_against_O_pm_per_MV_per_cm": 4.24}, "Zr": {"coordination": 6.5, "bond_A": 2.152, "bader_charge_e": 2.7, "mean_born_charge_e": 5.38, "shift_against_O_pm_per_MV_per_cm": 3.72}, "O": {"coordination": 3.2, "bond_A": 2.145, "bader_charge_e": -1.36, "mean_born_charge_e": -2.67}}, "mean_stress_in_the_plane_GPa": 2.2, "anions'_mean_tetragonal_shift_along_a_b_c_A": [0.28, 0.0, 0.0], "effective_polar_frequency_per_cm": 159, "ions'_part_of_the_permittivity_33": {"linear": 98.7, "between fields of ±1 MV/cm": 96.3}}}, "monoclinic (P2₁/c)": {"orientation": "It has its long axis (when stress-free) at about 55° to the film's normal, its twofold axis at about 55° to the film's normal and the normal within its obtuse angle.", "mean_static_permittivity": {"r²SCAN+rVV10": 19.7, "r²SCAN": 20.0, "PBEsol": 20.6, "LDA": 19.6}, "static_permittivity_normal_to_the_film": {"r²SCAN+rVV10": 20.9, "r²SCAN": 21.3, "PBEsol": 21.7, "LDA": 20.5}, "static_permittivity's_principal_values": {"r²SCAN+rVV10": [17.2, 20.4, 21.6], "r²SCAN": [17.1, 21.0, 22.0], "PBEsol": [17.5, 21.4, 22.7], "LDA": [17.0, 20.2, 21.5]}, "mean_optical_permittivity": {"r²SCAN+rVV10": 4.91, "r²SCAN": 4.88, "PBEsol": 5.33, "LDA": 5.34}, "gap_eV": {"r²SCAN+rVV10": 4.59, "r²SCAN": 4.58, "PBEsol": 3.99, "LDA": 4.0, "HSE06": 5.69}, "lattice_constants_A": {"r²SCAN+rVV10": [5.082, 5.299, 4.932], "r²SCAN": [5.102, 5.31, 4.944], "PBEsol": [5.076, 5.296, 4.921], "LDA": [5.027, 5.259, 4.883]}, "what_explains_them_in_r²SCAN+rVV10": {"angles_deg": [89.6, 94.7, 90.1], "volume_per_cation_site_A3": 33.09, "density_g_per_cm3": 8.373, "by_element": {"Hf": {"coordination": 6.7, "bond_A": 2.122, "bader_charge_e": 2.72, "mean_born_charge_e": 5.21, "shift_against_O_pm_per_MV_per_cm": 0.53}, "Zr": {"coordination": 6.7, "bond_A": 2.133, "bader_charge_e": 2.68, "mean_born_charge_e": 5.28, "shift_against_O_pm_per_MV_per_cm": 0.56}, "O": {"coordination": 3.4, "bond_A": 2.124, "bader_charge_e": -1.35, "mean_born_charge_e": -2.62}}, "mean_stress_in_the_plane_GPa": -5.3, "effective_polar_frequency_per_cm": 343, "ions'_part_of_the_permittivity_33": {"linear": 15.8, "between fields of ±1 MV/cm": 15.8}}}}, "changes": {"from": "Hf0.5Zr0.5O2, as a (111) film at 0% biaxial strain", "the polar phase's static permittivity normal to the film": {"r²SCAN+rVV10": 0.2, "r²SCAN": 0.3, "PBEsol": 0.3, "LDA": 0.3, "methods_agree_on_the_sign": "too close to tell"}, "the polar phase's e33, in C/m²": {"r²SCAN+rVV10": 0.07, "r²SCAN": 0.03, "PBEsol": 0.07, "LDA": 0.12, "methods_agree_on_the_sign": "yes"}, "the polar phase's d33 with its plane clamped, in pm/V": {"r²SCAN+rVV10": 0.39, "r²SCAN": 0.37, "PBEsol": 0.42, "LDA": 0.44, "methods_agree_on_the_sign": "yes"}, "the tetragonal phase's static permittivity normal to the film, with its fourfold axis at about 55° to the film's normal": {"r²SCAN+rVV10": -21.4, "r²SCAN": -35.8, "PBEsol": -21.3, "LDA": -9.1, "methods_agree_on_the_sign": "yes"}}, "r²SCAN+rVV10_structure_of_the_polar_phase": {"cell_A": [[10.548, -0.059, -0.068], [-0.058, 10.121, -0.068], [-0.058, -0.059, 10.159]], "fractional_positions": {"Hf": "0.9840 0.9905 0.0001; 0.9840 0.9901 0.5004; 0.0162 0.7592 0.2499; 0.9838 0.4904 0.4996; 0.0156 0.2587 0.7488; 0.7341 0.7578 0.5002; 0.7342 0.2585 0.5004; 0.5159 0.7581 0.7488; 0.5156 0.7582 0.2490; 0.4835 0.4908 0.9999; 0.4837 0.4909 0.5000; 0.5156 0.2593 0.7492; 0.2664 0.9916 0.2503; 0.2344 0.7589 0.0005; 0.2345 0.7584 0.5000; 0.2343 0.2580 0.9997", "Zr": "0.0153 0.7582 0.7488; 0.9853 0.4909 0.0008; 0.0157 0.2572 0.2490; 0.7660 0.9934 0.7502; 0.7663 0.9921 0.2515; 0.7345 0.7579 0.0005; 0.7657 0.4925 0.7501; 0.7657 0.4930 0.2511; 0.7350 0.2586 0.0004; 0.4841 0.9908 0.0004; 0.4845 0.9902 0.5009; 0.5146 0.2586 0.2494; 0.2656 0.9927 0.7509; 0.2662 0.4930 0.7503; 0.2659 0.4936 0.2502; 0.2343 0.2575 0.5002", "O": "0.8650 0.8579 0.8748; 0.8843 0.8568 0.6239; 0.8657 0.8550 0.3751; 0.8861 0.8568 0.1254; 0.9343 0.5913 0.8211; 0.8184 0.5911 0.5689; 0.9354 0.5914 0.3210; 0.8172 0.5906 0.0698; 0.8655 0.3562 0.8734; 0.8847 0.3559 0.6241; 0.8643 0.3565 0.3753; 0.8848 0.3570 0.1249; 0.9345 0.0921 0.8219; 0.8174 0.0907 0.5686; 0.9352 0.0899 0.3224; 0.8181 0.0904 0.0706; 0.6144 0.8935 0.8746; 0.6345 0.8922 0.6248; 0.6154 0.8924 0.3755; 0.6340 0.8932 0.1255; 0.6833 0.6605 0.8190; 0.5686 0.6584 0.5710; 0.6834 0.6607 0.3202; 0.5670 0.6588 0.0716; 0.6143 0.3945 0.8752; 0.6340 0.3934 0.6244; 0.6151 0.3940 0.3763; 0.6336 0.3948 0.1244; 0.6826 0.1609 0.8188; 0.5678 0.1598 0.5711; 0.6839 0.1599 0.3211; 0.5681 0.1594 0.0706; 0.3646 0.8553 0.8745; 0.3844 0.8547 0.6248; 0.3644 0.8556 0.3740; 0.3836 0.8560 0.1254; 0.4351 0.5912 0.8213; 0.3179 0.5908 0.5687; 0.4352 0.5915 0.3216; 0.3175 0.5914 0.0688; 0.3652 0.3559 0.8743; 0.3856 0.3568 0.6247; 0.3648 0.3574 0.3744; 0.3845 0.3571 0.1235; 0.4341 0.0918 0.8204; 0.3171 0.0899 0.5698; 0.4339 0.0900 0.3204; 0.3166 0.0912 0.0710; 0.1152 0.8940 0.8763; 0.1342 0.8936 0.6239; 0.1157 0.8946 0.3755; 0.1345 0.8946 0.1251; 0.1837 0.6599 0.8215; 0.0692 0.6585 0.5695; 0.1838 0.6614 0.3197; 0.0683 0.6604 0.0718; 0.1154 0.3929 0.8749; 0.1331 0.3939 0.6244; 0.1146 0.3943 0.3750; 0.1355 0.3929 0.1240; 0.1834 0.1607 0.8196; 0.0671 0.1583 0.5717; 0.1840 0.1589 0.3192; 0.0681 0.1593 0.0687"}}, "notes_on_the_results": {"doubts": ["The methods disagree widely on the tetragonal phase's mean static permittivity: from 51.6 to 125.5."]}, "run_times": ["one phase's search with PET-MAD, and its r²SCAN+rVV10 relaxations in our DFT code, 3 runs (96 atoms): 60 to 85 s each on 4 vCPUs (AMD EPYC).", "one phase's r²SCAN+rVV10 relaxations in our DFT code as a clamped film, with starts and steps from PET-MAD, 3 runs (96 atoms): 101 to 354 s each on 4 vCPUs (AMD EPYC).", "r²SCAN+rVV10 relaxations and responses to fields and strains, for 3 phases, in our DFT code (96 atoms): 4,224 s on 8 vCPUs (AMD EPYC).", "the phases relaxed again in r²SCAN, in our DFT code, with steps from PET-MAD (96 atoms): 225 s on 4 vCPUs (AMD EPYC).", "r²SCAN relaxations and responses to fields and strains, for 3 phases, in our DFT code (96 atoms): 2,370 s on 8 vCPUs (AMD EPYC).", "the phases relaxed again in PBEsol, in our DFT code, with steps from PET-MAD (96 atoms): 163 s on 4 vCPUs (AMD EPYC).", "PBEsol relaxations and responses to fields and strains, for 3 phases, in our DFT code (96 atoms): 1,720 s on 8 vCPUs (AMD EPYC).", "the phases relaxed again in LDA, in our DFT code, with steps from PET-MAD (96 atoms): 184 s on 4 vCPUs (AMD EPYC).", "LDA relaxations and responses to fields and strains, for 3 phases, in our DFT code (96 atoms): 1,801 s on 8 vCPUs (AMD EPYC).", "HSE06 single points in our DFT code, with a search for lower electronic states (96 atoms): 34 s on one H200."]}